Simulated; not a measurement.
{"formula": "AlSnSe2", "space_group": "I4/mcm", "property": "Seebeck coefficient against doping and temperature", "of": {"carriers": "electrons"}, "method": {"name": "Boltzmann equation at a constant relaxation time, on r²SCAN's bands with spin–orbit coupling and without rVV10", "program": "The DFT code and BoltzTraP2 26.3.1", "known_error": "In our tests on six undoped semimetals at 300 K, it had the wrong sign in four, and missed the measured coefficients by 9 to 177 μV/K. In later tests with the DFT code on ScAs and WSi₂, whose bands overlap by over 1 eV, it had the right signs, and missed their small coefficients by up to 7 μV/K. Our only test on a doped crystal whose bands overlap by over 0.1 eV in r²SCAN was Cu₃SbSe₄, which is really a semiconductor, and there it missed measured coefficients by up to 340 μV/K."}, "notes": ["Each mass is that of one parabolic band with as many electrons and the same conductivity or Seebeck coefficient. Those are of the electrons alone, and count the undoped crystal's own among them.", "The values without an axis are for grains of all orientations side by side.", "While one sign of carrier conducts, the coefficient depends on how the relaxation time changes with energy, and not on its length. The second set of values has scattering in proportion to the density of states, which in doped crystals missed measurements by more, nearly always falling short, and sometimes had the wrong sign. Among undoped semimetals it had the measured sign in CoSi, NbP, NbAs, TaAs and ScAs, but on r²SCAN's bands not in Fe₂VAl.", "Doping only moves the Fermi level in the static crystal's bands, which is crude at 10²¹ per cm³. Phonon drag and polarons are left out, and whether the crystal can be so doped or so heated isn't calculated."], "caution": "Some of these results are doubtful; see the notes after them.", "values": {"net_doping_per_cm3": [1e+18, 1e+19, 1e+20, 1e+21], "seebeck_coefficient_microvolt_per_K": {"300 K": [-5, -5, -5, -2], "600 K": [-7, -7, -7, -4], "900 K": [-8, -8, -8, -6]}, "seebeck_coefficient_with_scattering_by_density_of_states_microvolt_per_K": {"300 K": [27, 27, 25, 7], "600 K": [40, 40, 40, 29], "900 K": [53, 52, 52, 45]}, "seebeck_coefficient_by_axis_microvolt_per_K": {"a": {"300 K": [-35, -35, -35, -25], "600 K": [-59, -59, -58, -46], "900 K": [-78, -78, -76, -62]}, "c": {"300 K": [7, 7, 7, 12], "600 K": [14, 14, 14, 20], "900 K": [18, 18, 19, 25]}}, "conductivity_over_relaxation_time_1e18_per_ohm_m_s": {"300 K": [250, 250, 250, 260], "600 K": [250, 250, 250, 250], "900 K": [240, 240, 240, 250]}, "conductivity_over_relaxation_time_by_axis_1e18_per_ohm_m_s": {"a": {"300 K": [110, 110, 110, 140], "600 K": [100, 100, 110, 140], "900 K": [100, 100, 100, 130]}, "c": {"300 K": [530, 530, 530, 490], "600 K": [530, 530, 530, 490], "900 K": [530, 530, 520, 480]}}, "undoped_seebeck_coefficient_microvolt_per_K": {"300 K": -5, "600 K": -7, "900 K": -8}, "undoped_seebeck_coefficient_with_scattering_by_density_of_states_microvolt_per_K": {"300 K": 27, "600 K": 40, "900 K": 53}, "undoped_seebeck_coefficient_by_axis_microvolt_per_K": {"a": {"300 K": -35, "600 K": -59, "900 K": -78}, "c": {"300 K": 7, "600 K": 14, "900 K": 18}}, "undoped_conductivity_over_relaxation_time_1e18_per_ohm_m_s": {"300 K": 250, "600 K": 250, "900 K": 240}, "undoped_conductivity_over_relaxation_time_by_axis_1e18_per_ohm_m_s": {"a": {"300 K": 110, "600 K": 100, "900 K": 100}, "c": {"300 K": 530, "600 K": 530, "900 K": 530}}, "undoped_carriers_of_each_sign_per_cm3": {"300 K": 1.8e+21, "600 K": 1.8e+21, "900 K": 1.8e+21}, "fermi_level_above_the_conduction_band_bottom_eV": {"300 K": [0.51, 0.51, 0.52, 0.58], "600 K": [0.5, 0.5, 0.51, 0.58], "900 K": [0.49, 0.49, 0.5, 0.57]}, "conductivity_mass_in_electron_masses": {"300 K": [0.61, 0.61, 0.61, 0.64], "600 K": [0.62, 0.62, 0.62, 0.65], "900 K": [0.64, 0.64, 0.64, 0.67]}, "seebeck_mass_in_electron_masses": {"300 K": [1.7, 1.7, 1.7, 1.5], "600 K": [1.4, 1.4, 1.5, 1.4], "900 K": [1.4, 1.4, 1.4, 1.4]}, "highest_power_factor_over_relaxation_time_1e10_W_per_m_K2_s": {"300 K": 0.75, "600 K": 1.1, "900 K": 1.7}, "doping_at_that_power_factor_per_cm3": {"300 K": 1e+20, "600 K": 1e+17, "900 K": 1e+17}, "seebeck_coefficient_at_that_power_factor_microvolt_per_K": {"300 K": -5, "600 K": -7, "900 K": -8}, "overlap_of_these_bands_eV": 1.25}, "structure": {"cell": {"a": 8.138, "c": 6.295}, "sites": [["Al", "4b", 0, 0.5, 0.25], ["Sn", "4c", 0, 0, 0], ["Se", "8h", 0.1591, 0.6591, 0]], "relaxed_in": "r²SCAN+rVV10", "starting_structure": "a calculated one from the Alexandria database"}, "ground_state": {"method": "r²SCAN+rVV10", "program": "dft", "energy_above_hull_meV_per_atom": 75, "magnetic_order": "none"}, "notes_on_the_results": {"notes": ["The undoped crystal's own electrons and holes change the coefficient by 10 μV/K or more up to 10²¹ per cm³ at 300 K, up to 10²¹ at 600 K and up to 10²¹ at 900 K, and the second set's often at heavier doping and lower temperature too. Those values hang on the overlap, and on giving electrons and holes the same relaxation time. r²SCAN can close a real gap. HSE06 gives these bands no gap.", "The bands have an overlap of 1.25 eV, against an overlap of 1.34 eV without spin–orbit coupling. A narrow gap or an overlap can change much with the method, and these results with it.", "Within 0.3 eV of their bottom, the conduction bands have minima at the zone-boundary point k = (0.5, 0.5, 0) (2 valleys). Here k is in the reciprocal axes of the conventional cell. Valleys with a barrier of under 15 meV between them count as one.", "BoltzTraP2 interpolated the bands from 665 k-points that symmetry leaves distinct, and misses further points in and around the overlap by about 6 meV.", "If the real crystal has a gap, even HSE06 may leave it too narrow or closed, since the structure was relaxed without one, which can move the bonds that set it.", "The undoped values hang on the overlap, and the coefficient above all on the assumption that electrons and holes have the same relaxation time. At 300, 600 and 900 K the two sets disagree even in its sign, so the bands alone don't settle it.", "The highest power factor is sought among the dopings of 10¹⁷ to 10²¹ per cm³ that give the coefficient the carriers' own sign, and leave the Fermi level within 0.5 eV of the overlap. At 600 and 900 K it is still rising at one of those limits. At 300, 600 and 900 K its coefficient is under 100 μV/K in size, so the carriers' own conduction of heat would leave a poor thermoelectric."]}, "run_times": {"this_property": ["r²SCAN single point, 2 runs (8 atoms): 5 s (45 k-points) and 13 s (8×8×8 k-mesh) on 4 vCPUs (AMD EPYC).", "r²SCAN single point with band energies (8 atoms, 256 k-points, bands at 146 k-points): 11 s on 16 vCPUs (AMD EPYC).", "r²SCAN+SOC single point with band energies, 4 runs (8 atoms, 256 k-points): from 7 s (bands at 27 k-points) to 72 s (bands at 262 k-points) on 16 vCPUs, summing to 2.0 min.", "BoltzTraP2, band interpolation and Boltzmann transport (8 atoms, 6 bands, 665 irreducible k-points): 22 s on 4 vCPUs (AMD EPYC).", "BoltzTraP2, band interpolation and search for valleys (8 atoms, 6 bands, 665 irreducible k-points): 18 s on 4 vCPUs (AMD EPYC).", "Together these used 39 vCPU-minutes."]}}